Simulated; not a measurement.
{"formula": "Eu3Mn2AmO8", "space_group": "Amm2", "property": "relaxed structure and formation energy", "method": {"name": "r²SCAN+U (U = 1.7 eV on Mn)", "program": "dft", "known_error": "On oxides and halides with a U in our tests, it missed measured formation enthalpies by 0.03 eV per atom and volumes by 1% on average."}, "notes": ["One compound that might be among its lowest competing phases, EuMn₄Am₃O₁₂ (structure by analogy, space group Pm, with 20 atoms in its primitive cell), went uncalculated, so the energy above the hull may be too low.", "DFT took every step of the relaxation. No distortion of lower symmetry was looked for, except any that an order of spins or orbitals brings, so the crystal may be unstable against one.", "The hull is built from a list of measured and predicted phases of these elements, in the same method. Most of those were relaxed by a learned potential and then loosely by DFT, which in a few left the potential's cell as it was.", "The energies of the metals with a U, and of O₂, F₂ and Cl₂, each have a shift that is fitted to measured formation enthalpies.", "The density takes Am's mass number as 243.", "The states at the Fermi level are averaged over about 0.1 eV.", "A label such as Eu1 counts that element's sites, in the structure's order.", "Our list of phases has no other structure of this formula, so none was compared.", "Nearly all the compounds of Am from which the hull is built are copies of like elements' compounds, so a missing competing phase is likelier than usual.", "r²SCAN can make the volume of a compound of divalent Eu 5% too small. It also binds trivalent Eu too weakly, by about 0.6 eV for each Eu atom beyond its usual error, in our test against measurement.", "A partly filled 5f shell has several states in r²SCAN, and a calculation can end in one that is up to 0.1 eV per atom above the lowest, with another gap and another ranking of the magnetic orders. In our tests against measurement, r²SCAN bound trivalent americium too weakly, by about 0.8 eV for each Am atom, and tetravalent by 0.4. So it can make americium divalent where it really isn't.", "The moments on americium are the spins alone, without the orbital moment. In trivalent americium, the usual kind, the orbital moment cancels the spin, so americium may really have no moment.", "Americium has no stable isotope, so this crystal is radioactive.", "r²SCAN+U can choose the wrong magnetic order, or give one to a crystal that really has none."], "caution": "Some of these results are doubtful; see the notes after them.", "values": {"formation_energy_eV_per_atom": -2.889, "energy_above_hull_meV_per_atom": 30, "band_gap_eV": 0.0, "states_at_fermi_level_per_eV_per_atom": 0.82, "unenhanced_sommerfeld_coefficient_mJ_per_K2_per_mol_of_atoms": 1.93, "density_g_per_cm3": 8.57, "volume_Å3_per_atom": 12.96, "magnetic_order": "antiferromagnetic", "kind_of_order_is_decided_in_this_method": false, "net_moment_μB_per_formula_unit": 0.0, "dimensions_of_bonding": 3, "is_polar": true, "nearest_neighbours_Å": {"Mn–O": 1.9, "Am–O": 2.26, "Eu–O": 2.29}, "neighbours": {"Eu1, Eu2 and Eu3": "9 O (1 at 2.29 to 2.30 and 8 at 2.62 to 2.73 Å)", "Mn1 and Mn2": "6 O (4 at 1.90 and 2 at 2.17 to 2.23 Å) [MnO₆ octahedron, uneven bonds]", "Am": "9 O (1 at 2.26, 4 at 2.60 and 4 at 2.72 Å)", "O1": "1 Mn at 2.17 Å and 5 Eu (1 at 2.29 and 4 at 2.72 Å)", "O2 and O3": "1 Mn at 2.18 to 2.20 Å, 3 Eu (1 at 2.29 to 2.30 and 2 at 2.72 Å) and 2 Am at 2.72 Å", "O4": "1 Mn at 2.23 Å, 1 Am at 2.26 Å and 4 Eu (2 at 2.72 and 2 at 2.73 Å)", "O5": "2 Mn at 1.90 Å (179° apart), 1 Am at 2.60 Å and 3 Eu at 2.62 Å"}, "shortest_distances_of_other_pairs_Å": {"Eu–Mn": 3.22, "Mn–Am": 3.23, "Eu–Am": 3.58, "Eu–Eu": 3.59, "Mn–Mn": 3.8}, "lowest_mixture_of_other_formulas": [{"formula": "Eu5Am3O12", "space_group": "I2_12_12_1", "share_of_atoms": 0.476, "formation_energy_eV_per_atom": -3.304, "structure_is_by_analogy": true}, {"formula": "Eu2MnO4", "space_group": "I4/mmm", "share_of_atoms": 0.333, "formation_energy_eV_per_atom": -2.912, "structure_is_by_analogy": true}, {"formula": "MnO", "space_group": "Fm-3m", "share_of_atoms": 0.191, "formation_energy_eV_per_atom": -1.97, "structure_is_from": "the Materials Project"}], "energy_above_that_mixture_meV_per_atom": 30}, "structure": {"cell": {"a": 5.379, "b": 5.38, "c": 12.541}, "sites": [["Eu", "2a", 0, 0, 0.0006], ["Eu", "2a", 0, 0, 0.2866], ["Eu", "2b", 0.5, 0, 0.5], ["Mn", "2a", 0, 0, 0.6421], ["Mn", "2b", 0.5, 0, 0.1435], ["Am", "2b", 0.5, 0, 0.7855], ["O", "2a", 0, 0, 0.4694], ["O", "2a", 0, 0, 0.8175], ["O", "2b", 0.5, 0, 0.3175], ["O", "2b", 0.5, 0, 0.9656], ["O", "8f", 0.2506, 0.2495, 0.6435]], "relaxed_in": "r²SCAN+U (U = 1.7 eV on Mn)", "before_relaxation": {"source": "a guess, made by putting other elements into another crystal's structure, with its cell estimated from like compounds, by learned potentials and a fit to DFT's volumes", "space_group": "Amm2", "cell": {"a": 5.382, "b": 5.386, "c": 12.427}, "sites": [["Eu", "2a", 0, 0, 0], ["Eu", "2a", 0, 0, 0.2868], ["Eu", "2b", 0.5, 0, 0.4991], ["Mn", "2a", 0, 0, 0.6418], ["Mn", "2b", 0.5, 0, 0.1428], ["Am", "2b", 0.5, 0, 0.7834], ["O", "2a", 0, 0, 0.4711], ["O", "2a", 0, 0, 0.8165], ["O", "2b", 0.5, 0, 0.3169], ["O", "2b", 0.5, 0, 0.9655], ["O", "8f", 0.2525, 0.2475, 0.6463]]}}, "notes_on_the_results": {"notes": ["Through its 9 O, Eu1 shares faces with 5 Eu and 4 Mn, edges with 2 Eu and 2 Am, and corners with 4 Eu, 1 Mn and 4 Am. Through its 9 O, Eu2 shares faces with 1 Eu, 4 Mn and 4 Am, edges with 4 Eu, and corners with 8 Eu and 1 Mn. Through its 9 O, Eu3 shares faces with 4 Eu, 4 Mn and 1 Am, edges with 2 Eu and 2 Am, and corners with 8 Eu and 1 Mn. Through its 6 O, Mn1 shares faces with 6 Eu and 2 Am, and corners with 2 Eu and 4 Mn (Mn–O–Mn 179°). Through its 6 O, Mn2 shares faces with 6 Eu and 2 Am, and corners with 1 Eu, 4 Mn (Mn–O–Mn 179°) and 1 Am. Through its 9 O, Am shares faces with 5 Eu and 4 Mn, edges with 4 Eu, and corners with 4 Eu, 1 Mn and 4 Am.", "The formation energy is relative to distorted bcc Eu (antiferromagnetic in r²SCAN), Mn's fitted energy, distorted double hcp Am (antiferromagnetic in r²SCAN, unlike the real metal) and O₂'s fitted energy.", "The relaxed crystal is itself among the listed phases, one built by analogy with a form of Sr₃NdMn₂O₈.", "Its Eu has a moment of about 6 μB, which marks it as trivalent, or nearly so. The real trivalent ion has no moment in its ground state, since its orbital moment, which is left out here, cancels its spin. r²SCAN+U also puts its one empty majority-spin 4f level at or just above the Fermi level, which closes any real gap or makes it far too narrow.", "Occupations of the d shells' natural orbitals, out of 1 for each spin, with U = 1.7 eV on Mn: Mn1, majority 0.99 × 3, 0.92, 0.57 and minority 0.22, 0.17, 0.10, 0.08, 0.07; Mn2, majority 0.99 × 3, 0.93, 0.57 and minority 0.22, 0.16, 0.10, 0.08, 0.07.", "The electrons with a U may settle in several states, and this is the lowest that a search found in this cell.", "It has no gap, as the valence and conduction bands overlap, by at least 0.08 eV. r²SCAN puts europium's filled 4f states too high, which often closes a gap. In that functional the crystal's electrons nearly fill whole bands, so the real one may well be a semiconductor. r²SCAN puts the filled 5f levels of americium too high and the empty ones too low, which can close a gap.", "Its bands and formation energy have no values with spin–orbit coupling, since the run with it ended with other moments than the run without, which may or may not be the coupling's doing. Those runs have no gap, with the coupling or without it."]}, "run_times": {"relaxation_and_ground_state": ["r²SCAN+U single point, 28 runs (14 atoms, spin-polarised): from 3.2 min (120 k-points, light settings) to 17 min (75 k-points) on 4 vCPUs (Intel Xeon), summing to 3.2 h.", "r²SCAN+U single point, 29 runs (spin-polarised): from 40 s (28 atoms, 60 k-points, light settings) to 21 min (28 atoms, 72 k-points, light settings) on 16 vCPUs, summing to 2.6 h.", "r²SCAN+U search for the lowest filling of the orbitals, 2 runs (spin-polarised, light settings): 5.4 min (28 atoms, 8 k-points) and 24 min (14 atoms, 3×3×3 k-mesh) on 4 vCPUs.", "r²SCAN+U relaxation, with its SCF unconverged, 4 runs (spin-polarised): from 3.5 min (14 atoms, 200 k-points) to 25 min (28 atoms, 135 k-points) on 16 vCPUs (Intel Xeon), summing to 39 min.", "r²SCAN+U relaxation, 5 runs (spin-polarised): from 6.5 min (14 atoms, 504 k-points, 7 steps) to 24 min (14 atoms, 200 k-points, 7 steps) on 16 vCPUs, summing to 71 min.", "r²SCAN+U relaxation, 2 runs (28 atoms, spin-polarised): 26 min (252 k-points, 7 steps) and 3.8 h (135 k-points, 22 steps) on 32 vCPUs (Intel Xeon).", "r²SCAN+U single point, with its SCF unconverged (28 atoms, 18 k-points, spin-polarised, light settings): 5.0 min on 4 vCPUs (Intel Xeon).", "r²SCAN+U single point with band energies, with its SCF unconverged, 2 runs (28 atoms, 252 k-points, bands at 133 k-points, spin-polarised): 6.2 to 12 min each on 16 vCPUs (Intel Xeon).", "r²SCAN+U single point with band energies (28 atoms, 252 k-points, bands at 133 k-points, spin-polarised): 18 min on 16 vCPUs (Intel Xeon).", "r²SCAN+U single point with band energies, 2 runs (28 atoms, 252 k-points, bands at 133 k-points, spin-polarised): 10 to 16 min each on 32 vCPUs.", "r²SCAN+U single point with density of states, with its SCF unconverged (28 atoms, 64 k-points, 512-point k-mesh for the density of states, spin-polarised): 9.6 min on 16 vCPUs (Intel Xeon).", "r²SCAN+U single point with density of states (28 atoms, 64 k-points, 512-point k-mesh for the density of states, spin-polarised): 19 min on 16 vCPUs (Intel Xeon).", "r²SCAN+U+SOC single point with density of states, with its SCF unconverged (28 atoms, 64 k-points, 512-point k-mesh for the density of states): 47 min on 16 vCPUs (Intel Xeon).", "r²SCAN+U+SOC single point with density of states (28 atoms, 64 k-points, 512-point k-mesh for the density of states): 83 min on 32 vCPUs (AMD EPYC).", "Together these used 311 vCPU-hours."]}}